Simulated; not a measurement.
{"formula": "Hf3Zr3AlSb2", "space_group": "P-62m", "property": "Bader charges", "method": {"name": "r²SCAN, with Bader's analysis of the density", "program": "our DFT code", "known_error": "In our tests on over 100 crystals, our DFT code's and VASP's mean charges of an element differed by 0.01 e in the median, and by about 0.3 e at most, in perchlorates, where our DFT code's match a calculation with all the electrons."}, "notes": ["A Bader charge is not an oxidation state: in a salt it's usually smaller, and in an alloy it also counts how the atoms share the space.", "Our own script averages the atoms' charges, and gives any maximum of the density on a bond between two like atoms of a non-metal or metalloid to those atoms.", "Electrons between the atoms, as in an electride, count as an atom's unless the density has a maximum there.", "The values leave out spin–orbit coupling."], "structure": {"cell": {"a": 7.532, "c": 3.993}, "sites": [["Hf", "3f", 0.2405, 0, 0], ["Zr", "3g", 0.5987, 0, 0.5], ["Al", "1b", 0, 0, 0.5], ["Sb", "2c", "1/3", "2/3", 0]], "relaxed_in": "r²SCAN", "starting_structure": "a calculated one from the Open Quantum Materials Database"}, "values": {"mean_charges_e": {"Hf": 0.73, "Zr": 1.05, "Al": -1.61, "Sb": -1.86}, "mean_basin_volumes_Å3": {"Hf": 18.9, "Zr": 18.3, "Al": 22.0, "Sb": 31.3}}, "ground_state": {"method": "r²SCAN", "program": "our DFT code", "energy_above_hull_meV_per_atom": 0, "magnetic_order": "none"}, "run_times": {"this_property": ["Our DFT code, r²SCAN single point with Bader charges (9 atoms, 637 k-points): 67 s on 4 vCPUs (AMD EPYC)."]}}